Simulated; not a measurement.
{"formula": "Sc3Bi", "space_group": "I4/mmm", "property": "relaxed structure and formation energy", "method": {"name": "r²SCAN", "program": "dft", "known_error": "On compounds other than oxides and halides in our tests, it missed measured formation enthalpies by 0.06 eV per atom and volumes by 1.6% on average. Its competing phases and elements may have used any of our builds. Put on one zero, their energies agreed within 0.13 meV per atom in nine of ten, but about one magnetic run in fifty ended in another state."}, "notes": ["A learned potential took the relaxation's first steps, and DFT finished it. No distortion of lower symmetry was looked for, except any that an order of spins or orbitals brings, so the crystal may be unstable against one.", "The values with spin–orbit coupling rest on a further run, with no atom moved and the spins started along c. All the others leave it out. In our tests on four compounds of Pb, formation energies lay 0.12 eV per atom below measured enthalpies on average without the coupling, and 0.03 below with it.", "The hull is built from a list of measured and predicted phases of these elements, in the same method. Most of those were relaxed by a learned potential and then loosely by DFT, which in a few left the potential's cell as it was.", "In our tests the cohesive energies of 22 transition metals missed by 0.4 eV per atom on average, and a compound carries its elements' errors in proportion.", "Without spin–orbit coupling, which lowers free atoms of Tl, Pb, Bi and Po, the cohesive energy is too high.", "The states at the Fermi level are averaged over about 0.1 eV.", "A label such as Sc1 counts that element's sites, in the structure's order.", "The formation energy is relative to hcp Sc (ferromagnetic in r²SCAN, unlike the real metal; the moments lower that metal by about 40 meV per Sc atom) and rhombohedral Bi.", "r²SCAN can give a metal moments that are too large, or that the real one lacks, and can choose the wrong order."], "values": {"formation_energy_eV_per_atom": -0.41, "energy_above_hull_meV_per_atom": 85, "cohesive_energy_eV_per_atom": 4.0, "band_gap_eV": 0.0, "states_at_fermi_level_per_eV_per_atom": 0.54, "unenhanced_sommerfeld_coefficient_mJ_per_K2_per_mol_of_atoms": 1.28, "density_g_per_cm3": 5.95, "volume_Å3_per_atom": 23.97, "magnetic_order": "ferromagnetic", "kind_of_order_is_decided_in_this_method": true, "net_moment_μB_per_formula_unit": 1.64, "formation_energy_with_spin_orbit_eV_per_atom": -0.381, "band_gap_with_spin_orbit_eV": 0.0, "states_at_fermi_level_with_spin_orbit_per_eV_per_atom": 0.55, "dimensions_of_bonding": 3, "is_polar": false, "nearest_neighbours_Å": {"Sc–Bi": 3.1, "Sc–Sc": 3.1}, "neighbours": {"Sc1": "4 Bi at 3.10 Å and 8 Sc at 3.32 Å [cuboctahedron]", "Sc2": "8 Sc (4 at 3.10 and 4 at 3.32 Å) and 4 Bi at 3.32 Å [cuboctahedron]", "Bi": "12 Sc (4 at 3.10 and 8 at 3.32 Å) [cuboctahedron]"}, "lowest_mixture_of_other_formulas": [{"formula": "Sc2Bi", "space_group": "P4/nmm", "share_of_atoms": 0.75, "formation_energy_eV_per_atom": -0.66, "structure_is_by_analogy": true}, {"formula": "Sc", "share_of_atoms": 0.25}], "energy_above_that_mixture_meV_per_atom": 85}, "structure": {"cell": {"a": 4.377, "c": 10.01}, "sites": [["Sc", "2a", 0, 0, 0], ["Sc", "4d", 0, 0.5, 0.25], ["Bi", "2b", 0, 0, 0.5]], "relaxed_in": "r²SCAN", "before_relaxation": {"source": "a calculated one from the Alexandria database", "space_group": "I4/mmm", "cell": {"a": 4.394, "c": 9.987}, "sites": [["Sc", "2a", 0, 0, 0], ["Sc", "4d", 0, 0.5, 0.25], ["Bi", "2b", 0, 0, 0.5]]}}, "notes_on_the_results": {"notes": ["Another structure of this formula, one from the Materials Project in space group P6_3/mmc, lies 29 meV per atom above the crystal."]}, "run_times": {"relaxation_and_ground_state": ["The learned potential PET-MAD, first guess at the structure, which DFT may not use (4 atoms): 11 s on 4 vCPUs (Intel Xeon).", "r²SCAN single point, 8 runs: from 6 s (4 atoms, 512 k-points, light settings) to 54 s (8 atoms, 256 k-points, spin-polarised, light settings) on 4 vCPUs, summing to 2.4 min.", "r²SCAN single point, 4 runs (8 atoms, spin-polarised): from 7 s (256 k-points, light settings) to 26 s (1,152 k-points) on 16 vCPUs (AMD EPYC), summing to 54 s.", "r²SCAN relaxation (4 atoms, 400 k-points, spin-polarised, 4 steps): 13 s on 4 vCPUs (AMD EPYC).", "r²SCAN relaxation, 2 runs (spin-polarised): 13 s (4 atoms, 2,304 k-points, 3 steps) and 13 s (8 atoms, 196 k-points, 5 steps) on 16 vCPUs (AMD EPYC).", "r²SCAN single point with band energies (4 atoms, 2,304 k-points, bands at 199 k-points, spin-polarised): 12 s on 16 vCPUs (AMD EPYC).", "r²SCAN single point with density of states (4 atoms, 1,728 k-points, spin-polarised): 11 s on 16 vCPUs (AMD EPYC).", "r²SCAN+SOC single point with density of states (4 atoms, 1,728 k-points): 24 s on 16 vCPUs (AMD EPYC).", "Together these used 45 vCPU-minutes."]}}